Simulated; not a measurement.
{"formula": "Ba3Pd2", "space_group": "R-3c", "property": "electric field gradients and quadrupole couplings", "method": {"name": "r²SCAN", "program": "our DFT code", "known_error": "In our tests on 74 crystals, none a known magnet or with a U, 83 quadrupole couplings lay typically 10% from the measured ones, but small ones can be far off, and in four salts with nearly degenerate d orbitals Fe's Mössbauer splittings were mostly 1.6 to 3 times too large."}, "notes": ["The gradients are for atoms at rest. Vzz is the tensor's principal value of largest size. A coupling is the size of eQVzz/h, for the isotope's tabulated quadrupole moment Q (Stone, IAEA, INDC(NDS)-0833, 2021).", "The gradient at Pd is what is left of large parts that cancel. In our repeats of gradients over 0.3 × 10²¹ V/m² that passed our other checks, our DFT code's and VASP's sizes differed by over a quarter at 3 of 36 sites of Pd and 12 of 55 of Pt.", "The gradients are those of the magnetic state, whose order, uneven filling of the orbitals or slight distortion can give a site a gradient or an asymmetry that the structure's symmetry forbids. Where it makes a site's atoms differ, the largest is given. An NQR line leaves out the hyperfine field of that order, which would split it."], "caution": "Some of these results are doubtful; see the notes after them.", "values": {"sites": {"Ba": {"Vzz_1e21_V_per_m2": 6.3, "asymmetry": 0.84, "Vzz_axis": "at 66° to its shortest bond (to Pd)", "isotope": "137Ba", "quadrupole_coupling_size_MHz": 36.0, "highest_NQR_line_MHz": 20.0}, "Pd": {"Vzz_1e21_V_per_m2": -2.0, "asymmetry": 0.0, "isotope": "105Pd", "quadrupole_coupling_size_MHz": 32.0, "highest_NQR_line_MHz": 9.59}}}, "structure": {"cell": {"a": 7.861, "c": 22.466}, "sites": [["Ba", "18e", 0.3222, 0, 0.25], ["Pd", "12c", 0, 0, 0.1633]], "relaxed_in": "r²SCAN", "starting_structure": "a calculated one from the Alexandria database"}, "ground_state": {"method": "r²SCAN", "program": "our DFT code", "energy_above_hull_meV_per_atom": 41, "magnetic_order": "ferromagnetic", "kind_of_order_is_decided_in_this_method": false}, "notes_on_the_results": {"notes": ["At Pd, a coarser mesh of k-points may change the gradient by up to a quarter, or by 0.04 × 10²¹ V/m² where it is small.", "Where the asymmetry is near 1, Vzz's sign and axis say little.", "The remaining notes are on the crystal's structure and ground state.", "Another structure of this formula, one built by analogy with a form of Ca₃Pd₂, in space group R-3, lies 34 meV per atom below the crystal.", "The magnetic order is undecided, since no order with opposed spins was tried. DFT often gives a metal weak moments that the real one lacks, so this one's may not be real."]}, "run_times": {"this_property": ["Our DFT code, r²SCAN single point with electric field gradients, 2 runs (10 atoms, spin-polarised): 56 s (448 k-points) and 2.1 min (11×11×11 k-mesh) on 16 vCPUs (AMD EPYC)."]}}